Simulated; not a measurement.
{"formula": "BaMgAu2Al", "space_group": "I-4m2", "property": "orbital make-up of the electronic states", "method": {"name": "r²SCAN, with Löwdin's projections of the states", "program": "our DFT code", "known_error": "In our tests on 61 crystals, our DFT code and VASP agreed within 0.05 eV on a centre and 1 point on a share nine times in ten, but another choice of orbitals often changes a share by 10 to 60% of itself, and typically moves a centre by 0.1 eV, or by 0.3 for an early metal's d and 0.7 for a metal's p."}, "notes": ["Our DFT code projects the states on free atoms' orbitals, made orthogonal by Löwdin's method, and our own script averages over energy, so counts and shares are approximate.", "A shell's centre is the mean energy of the middle 80% of its filled states, over all its element's atoms, and its marks are the means around their 10% and 90% points. Its count includes its share of the bonds, so a formally empty shell has one too.", "Energies are from the Fermi level, and states are counted down to −12 eV, or −17 for Ba 5p and Al 3p. A shell may have gaps between its marks, so its centre is a mean and needn't be a level. Weight in a distant band can pull a mark far out, and the centre too.", "Densities of states are of both spins, and are converged to about 5%, except beside narrow peaks and in dips. Those at the Fermi level are averaged over about 0.1 eV, so beside a steep edge they take in its tail.", "The rest of the states lies in shells that aren't named, such as most elements' outer s, or in no orbital, as between the atoms. Most metals' empty p shells aren't projected on, so their neighbours' counts and shares take in part of that weight.", "The empty d shell of Ba is projected on for the shares, and not for the counts.", "The d shell of Ba is wide enough to take in part of the neighbours' states, so its weight at the Fermi level can be too high.", "These states are calculated without spin–orbit coupling, which would split Au 5d and Ba 5p."], "values": {"filled_shells": {"Ba 5p": {"electrons_per_atom": 6.0, "centre_eV": -13.74, "lower_mark_eV": -13.9, "upper_mark_eV": -13.4}, "Au 5d": {"electrons_per_atom": 9.7, "centre_eV": -5.05, "lower_mark_eV": -5.7, "upper_mark_eV": -4.3}, "Al 3p": {"electrons_per_atom": 2.8, "centre_eV": -2.88, "lower_mark_eV": -6.1, "upper_mark_eV": -0.3}}, "states_at_the_fermi_level_per_eV_per_atom": 0.47, "mean_states_per_eV_per_atom_in_ranges_from_the_fermi_level": {"−1.5 to 0 eV": 0.41, "−0.3 to 0 eV": 0.42, "0 to 0.3 eV": 0.65, "0 to 1.5 eV": 0.48}, "shares_at_the_fermi_level_percent": {"Al 3p": 37, "Ba 5d": 25, "Au 5d": 7, "the rest": 31}, "states_at_the_fermi_level_per_eV_per_atom_of_its_element": {"Ba 5d": 0.59, "Au 5d": 0.08, "Al 3p": 0.87}}, "structure": {"cell": {"a": 4.485, "c": 11.983}, "sites": [["Ba", "2a", 0, 0, 0], ["Mg", "2c", 0, 0.5, 0.25], ["Au", "4e", 0, 0, 0.3717], ["Al", "2d", 0, 0.5, 0.75]], "relaxed_in": "r²SCAN", "starting_structure": "a calculated one from the Alexandria database"}, "ground_state": {"method": "r²SCAN", "program": "our DFT code", "energy_above_hull_meV_per_atom": 18, "magnetic_order": "none"}, "notes_on_the_results": {"notes": ["Within 1.5 eV of the Fermi level the density of states, per eV and atom and averaged over about 0.1 eV, is highest (0.73) at +0.25 eV. It stays above half of that from −1.28 to +1.03 eV. Within 1.5 eV of the Fermi level it is lowest (0.24) at the lower end of that range."]}, "run_times": {"this_property": ["Our DFT code, r²SCAN single point with density of states, 2 runs (5 atoms, 9×9×9 k-mesh, 16×16×16 k-mesh for the density of states): 17 to 19 s each on 16 vCPUs (AMD EPYC).", "Of these, the runs added for the analysis of the shells (methods run: r²SCAN) used 5.1 vCPU-minutes.", "Of these, the runs added for the analysis of the Fermi level (methods run: r²SCAN) used 4.5 vCPU-minutes.", "A calculation may also rest on runs that weren't added for it."]}}